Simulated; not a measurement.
{"formula": "La4InSbS9", "space_group": "P4_12_12", "property": "a calculation that gave no result", "of": "relaxed structure and ground state", "method": {"name": "rev-vdW-DF2", "program": "VASP 6.6.1", "in_general": "The crystal is relaxed with density functional theory in VASP, a plane-wave PAW code, using rev-vdW-DF2, a nonlocal van der Waals functional, with spin. DFT starts from a learned potential's guess (PET-MAD or PET-OMat) where that lies near the starting structure, and from the starting structure too where the guess goes far. A few collinear magnetic orders are tried wherever a moment survives, and the relaxation keeps the starting symmetry unless such an order lowers it. All this is at 0 K, for perfectly ordered crystals, without zero-point energy, spin–orbit coupling or a Hubbard U. VASP gives the energies, forces and stresses, and our own optimiser moves the atoms and the cell, with the stress corrected for the finite cutoff."}, "notes": ["Its times may leave out other runs that it had begun."], "structure": {"relaxed_in": null, "starting_structure": "a measured one from the Crystallography Open Database", "before_relaxation": {"space_group": "P4_12_12", "cell": {"a": 10.273, "c": 28.312}, "sites": [["La", "8b", 0.003, 0.2319, 0.1991], ["La", "8b", 0.0104, 0.3518, 0.0524], ["La", "8b", 0.0558, 0.729, 0.9082], ["La", "8b", 0.0597, 0.2759, 0.9116], ["In", "8b", 0.0129, 0.7966, 0.0472], ["Sb", "8b", 0.0072, 0.1386, 0.6942], ["S", "4a", 0.1834, 0.1834, 0], ["S", "4a", 0.8107, 0.8107, 0], ["S", "8b", 0.002, 0.6059, 0.0987], ["S", "8b", 0.0032, 0.4964, 0.7182], ["S", "8b", 0.0053, 0.986, 0.1022], ["S", "8b", 0.0075, 0.1763, 0.7883], ["S", "8b", 0.017, 0.8143, 0.8001], ["S", "8b", 0.1757, 0.7026, 0.6264], ["S", "8b", 0.1895, 0.2988, 0.1275], ["S", "8b", 0.194, 0.7945, 0.5035]]}}, "notes_on_the_results": {"notes": ["It was stopped before it finished."]}, "run_times": {"this_calculation": ["The learned potential PET-MAD, first guess at the structure, which DFT may not use (120 atoms): 14 s on 4 vCPUs (Intel Xeon).", "VASP, rev-vdW-DF2 single point (120 atoms, 4 k-points, spin-polarised, light settings): 3.7 h on 32 vCPUs (AMD EPYC).", "The learned potential PET-OMat, finite-difference Hessian to precondition DFT's relaxation (120 atoms): 31 s on 4 vCPUs (AMD EPYC).", "VASP, rev-vdW-DF2 relaxation, unfinished (120 atoms, 4 k-points): 10 h on 32 vCPUs (AMD EPYC).", "Together these used 437 vCPU-hours."]}}